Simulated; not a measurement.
{"formula": "Cu", "space_group": "Fm-3m", "property": "dilute substitutional solute", "of": {"solute": "Ba"}, "method": {"name": "r²SCAN supercell, relaxed in a fixed cell and corrected for its strain", "program": "dft", "known_error": "In pure non-magnetic metals, plain r²SCAN missed 22 measured heats of solution by 0.13 eV on average and up to 0.5, 32 changes of volume by 0.6 Å³ and up to 3.8, with transition metals' the worst, and 18 bindings with a vacancy by 0.07 eV and up to 0.2, and all three heats at saturation were 0.3 to 0.7 eV too high."}, "notes": ["One atom of Ba took the place of one of Cu in a supercell of 64 atoms that repeats every 10.1 Å, and the atoms were relaxed in the fixed cell.", "No site between the atoms was calculated. Each relaxation kept its starting symmetry, so a lower form with less would have been missed. Zero-point motion and the entropy of vibrations are left out."], "caution": "Some of these results are doubtful; see the notes after them.", "values": {"replaces": "Cu", "heat_of_solution_from_its_element_eV": 4.22, "heat_of_solution_at_saturation_eV": 4.37, "change_of_volume_Å3_per_solute_atom": 24.3, "strongest_binding_with_a_neighbouring_vacancy_eV": 1.81}, "structure": {"cell": {"a": 3.577}, "sites": [["Cu", "4a", 0, 0, 0]], "relaxed_in": "r²SCAN", "starting_structure": "a measured one from the Crystallography Open Database"}, "ground_state": {"method": "r²SCAN", "program": "dft", "energy_above_hull_meV_per_atom": 0, "magnetic_order": "none"}, "notes_on_the_results": {"notes": ["Its heat of solution is 4.22 eV, counted from bcc Ba (space group Im-3m). At saturation the heat is 4.37 eV, with a chemical potential, counted from the element at 0 K, of −0.15 eV for Ba, in equilibrium with solid BaCu₁₃ from the Materials Project. The higher that is, the less dissolves.", "Relaxing moves the nearest atoms: 12 Cu by 0.18 Å outwards on average. By the cell's stress and the host's bulk modulus, each atom of Ba would swell the crystal by 24.3 Å³, or 212% of a mean atom's volume. For the fixed cell's strain, 0.27 eV has been taken off its energy there. For so large a misfit, larger cells changed the heats by up to 0.2 eV in our tests. No moment was put on the solute.", "Its binding energy with a vacancy of Cu at 2.53 Å is 1.81 eV, so they attract. There the Ba moves 1.25 Å towards the empty site, which is 49% of the way. That is counted from the solute and the vacancy in cells of their own, with every cell corrected for its strain.", "The remaining notes are on the crystal's structure and ground state.", "Only estimates put some other structures of this formula higher, so one may still be lower. They rest partly on a stored DFT result in the DFT code's r²SCAN+rVV10, shifted by a fit to the scale of the DFT code's r²SCAN, and partly on structures that a learned potential relaxed, and DFT didn't."]}, "run_times": {"this_property": ["Choice of a supercell: 6 s on 16 vCPUs (AMD EPYC).", "r²SCAN single point, 3 runs (1 atom, 24×24×24 k-mesh): 4 to 5 s each on 4 vCPUs (AMD EPYC), summing to 14 s.", "r²SCAN single point, 6 runs: from 25 s (64 atoms, 3×3×3 k-mesh, spin-polarised) to 5.7 min (63 atoms, 6×6×6 k-mesh) on 16 vCPUs (AMD EPYC), summing to 10 min.", "r²SCAN relaxation in a fixed cell, 6 runs (3×3×3 k-mesh): from 20 s (64 atoms, 4 steps) to 2.5 min (63 atoms, 9 steps) on 16 vCPUs (AMD EPYC), summing to 5.5 min.", "Together these used 4.2 vCPU-hours.", "Its runs, timed or not, include those on the perfect crystal, but not any shared ones behind its elements' energies and its competing phases."]}}